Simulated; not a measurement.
{"material": "amorphous B₆₁H₃₁N₈ at 1.175 g/cm³", "nominal_atomic_percent": {"B": 61.0, "H": 31.0, "N": 8.0}, "how_its_cells_were_made": "Learned potentials (NEPs) cooled 6 melts of about 127 atoms (starting temperature 1700 to 2200 K) at 3.8 to 18 K/ps, at the stated density. Of several coolings of each, the amorphous one of lowest energy was annealed by the learned potential PET-MAD. The amorphous ones were 6 from NEP89. VASP, in r²SCAN+rVV10 without spin, then relaxed each glass's atoms at 0 K. Springs hindered gas molecules from forming while it was hot. The density is an input. So fast a quench leaves far more dangling bonds than a real film has, and the composition may really crystallise or unmix.", "cell": "Number 4 of 4. One cell's values scatter about the glass's.", "atoms_in_the_cell": {"B": 77, "H": 39, "N": 10}, "structure": {"method": "A learned potential's quench, last relaxed in r²SCAN+rVV10 by our DFT code.", "cubic_cell_side_angstrom": 11.266, "positions_angstrom": {"B": [[5.25, 2.84, 7.08], [9.16, 6.08, 11.24], [11.04, 10.28, 8.35], [7.38, 6.73, 7.57], [7.05, 2.34, 6.47], [6.86, 9.42, 10.68], [3.84, 3.68, 8.21], [1.97, 10.18, 6.3], [2.42, 6.74, 9.59], [0.18, 7.38, 7.78], [3.42, 0.79, 3.24], [6.05, 9.91, 1.21], [0.42, 5.85, 1.71], [4.06, 6.75, 8.91], [0.65, 4.11, 10.59], [7.94, 4.01, 6.61], [6.01, 2.35, 5.06], [6.18, 4.37, 4.43], [4.58, 1.72, 2.3], [7.34, 6.7, 5.86], [4.03, 5.42, 7.54], [3.37, 2.61, 3.25], [10.51, 9.1, 5.7], [2.25, 3.04, 7.5], [9.98, 4.98, 1.27], [2.02, 3.88, 5.88], [6.84, 5.24, 7.0], [11.03, 5.43, 9.28], [3.4, 3.33, 4.87], [0.92, 6.0, 10.25], [1.78, 7.68, 7.59], [4.35, 2.08, 5.82], [10.25, 3.85, 9.74], [9.51, 5.07, 6.6], [8.51, 5.61, 8.05], [2.76, 6.29, 8.04], [1.04, 9.02, 8.73], [10.48, 8.62, 8.56], [0.1, 10.55, 6.49], [10.44, 3.5, 0.17], [9.34, 5.28, 9.49], [5.19, 2.99, 3.2], [0.38, 4.18, 1.15], [10.42, 6.8, 0.96], [8.85, 4.26, 5.22], [0.85, 6.96, 0.45], [8.92, 6.77, 6.75], [2.3, 7.61, 11.1], [1.16, 6.06, 8.43], [8.53, 8.05, 10.12], [3.52, 4.91, 5.64], [2.57, 2.19, 6.05], [8.84, 5.99, 5.16], [10.1, 7.92, 6.97], [1.53, 5.32, 0.46], [6.04, 1.49, 3.55], [7.35, 5.07, 5.28], [2.51, 9.27, 7.66], [0.88, 9.27, 5.26], [5.06, 0.13, 3.02], [2.23, 8.48, 6.06], [6.87, 7.23, 0.61], [9.86, 9.61, 7.24], [1.37, 10.59, 7.86], [4.93, 3.72, 5.55], [5.27, 4.53, 7.09], [4.81, 8.06, 10.9], [0.51, 7.69, 6.02], [4.82, 0.7, 4.76], [6.73, 3.51, 7.72], [10.59, 6.89, 10.45], [9.0, 4.37, 10.89], [3.74, 2.05, 7.5], [6.47, 7.81, 8.98], [2.52, 4.77, 7.29], [6.06, 5.28, 2.15], [3.08, 1.51, 4.71]], "H": [[6.89, 3.42, 8.9], [10.27, 2.35, 0.45], [9.9, 7.7, 1.54], [1.77, 0.3, 8.39], [7.17, 1.24, 3.27], [11.06, 0.35, 6.05], [1.46, 3.38, 10.14], [10.63, 4.78, 6.84], [7.33, 0.2, 0.15], [9.78, 9.16, 4.77], [2.59, 0.02, 2.89], [6.68, 7.52, 5.29], [0.51, 6.7, 5.37], [3.12, 8.05, 5.42], [0.78, 3.39, 1.93], [10.15, 2.95, 8.97], [5.02, 11.02, 5.45], [3.56, 5.9, 5.0], [9.34, 3.47, 4.49], [2.53, 3.11, 2.58], [9.34, 4.73, 2.24], [3.59, 8.59, 1.18], [9.35, 6.5, 4.22], [3.95, 3.76, 9.39], [7.94, 3.85, 11.05], [2.71, 5.15, 0.62], [1.01, 9.42, 4.09], [0.97, 4.1, 5.39], [8.76, 10.08, 7.23], [3.6, 9.36, 8.13], [3.78, 1.06, 8.14], [0.74, 6.02, 2.84], [7.52, 1.33, 6.89], [1.29, 8.94, 9.9], [6.57, 7.69, 7.64], [10.64, 11.04, 9.17], [1.33, 2.72, 8.18], [4.68, 1.85, 1.12], [2.75, 10.88, 5.77]], "N": [[6.02, 8.54, 0.34], [6.29, 6.29, 1.43], [9.89, 8.08, 9.8], [8.07, 7.11, 11.14], [6.9, 10.56, 0.21], [5.12, 7.5, 9.52], [5.44, 10.28, 2.35], [3.55, 8.17, 0.26], [5.79, 4.28, 3.05], [7.36, 8.81, 9.48]]}}, "density": {"method": "It's an input.", "g_per_cm3": 1.17}, "pressure": {"method": "The static pressure at that density, in r²SCAN+rVV10 by our DFT code.", "known_error": "It was within 1.5 GPa of VASP's in 19 films. It depends on the quench, and isn't a prediction of a deposited film's stress.", "gpa": 0.1}, "thermal_conductivity": {"method": "Calculated by the harmonic theory of Allen and Feldman, in r²SCAN+rVV10 without spin, by our plane-wave PAW DFT code. That relaxed the cell's atoms again at its volume, to 0.003 eV/Å, and found its force constants by perturbation theory, at 500 eV and the k-point (¼, ¼, ¼). They were interpolated to 4×4×4 wavevectors, with the long-ranged forces of the Born charges. A mode's diffusivity sums its couplings to the others by the heat flux, and we gave that sum's delta function a Gaussian's standard deviation of 2 meV, which is four spacings of the lower half of the modes. The modes have Bose–Einstein statistics, and the structure is frozen at every temperature. Anharmonicity, the long free paths of sound waves, any electrons' heat and a film's interfaces are left out.", "known_error": "It failed its check, and can read far too low. For 17 films of silicon nitride, silicon and carbon at room temperature, it gave a median 0.7 of the measured value, and 0.4 to 1.0 for eight in ten. It told them apart no better than one constant does. Hydrogenated silicon came out at a third of the measured value, and a bulk diamond-like carbon at under a tenth. Three carbon films read 0.8 to 1.5 at room temperature, and 0.4 to 0.9 at 100 K.", "cautions": ["Some of these results are doubtful; see the notes after them."], "at_300_k_w_per_m_k": 0.362, "along_x_y_and_z_at_300_k_w_per_m_k": [0.454, 0.333, 0.298], "by_temperature_w_per_m_k": {"100 K": 0.167, "150 K": 0.225, "200 K": 0.279, "250 K": 0.324, "300 K": 0.362, "400 K": 0.417, "500 K": 0.452, "600 K": 0.476}, "notes_on_the_results": {"cautions": ["In this cell, some interpolated modes away from Γ are imaginary, and are left out.", "In this cell, halving or doubling the Gaussian changes the value at 100 K by 13%."]}}, "dielectric_response": {"method": "Perturbation theory in r²SCAN+rVV10 by our DFT code, on a shifted 2×2×2 mesh, with the ions' part from the harmonic modes at Γ. One soft mode can dominate that part in a cell.", "known_error": "These weren't checked against measurements, and defect levels in a quenched cell's gap can inflate them. In 16 cells the electronic constant was a median 7% above that of a method in VASP, and the static one 11%.", "electronic_dielectric_constant": 3.94, "static_dielectric_constant": 5.09, "mean_born_charges_e": {"B": 0.37, "H": -0.14, "N": -2.3}}, "notes_on_the_results": {"remarks": ["At this density 1 of the 6 melts ended with a large hole, or with no network that runs through the cell in all three directions, and is left out.", "One melt gave no relaxation. The relaxation stalled.", "The cells that count have small voids, as 3% of their volume lies over 2.5 Å from any atom."]}, "run_times": ["r²SCAN+rVV10 relaxation, perturbation theory with a field and Allen–Feldman sums in our DFT code (126 atoms): 654 s on 16 vCPUs (AMD EPYC)."]}